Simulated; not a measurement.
{"formula": "Sc3Cu4Ga2", "space_group": "P-3m1", "property": "orbital make-up of the electronic states", "method": {"name": "r²SCAN, with Löwdin's projections of the states", "program": "our DFT code", "known_error": "In our tests on 61 crystals, our DFT code and VASP agreed within 0.05 eV on a centre and 1 point on a share nine times in ten, but another choice of orbitals often changes a share by 10 to 60% of itself, and typically moves a centre by 0.1 eV, or by 0.3 for an early metal's d and 0.7 for a metal's p."}, "notes": ["Our DFT code projects the states on free atoms' orbitals, made orthogonal by Löwdin's method, and our own script averages over energy, so counts and shares are approximate.", "A shell's centre is the mean energy of the middle 80% of its filled states, over all its element's atoms, and its marks are the means around their 10% and 90% points. Its count includes its share of the bonds, so a formally empty shell has one too.", "Energies are from the Fermi level, and states are counted down to −12 eV, or −17 for Sc 3d, Ga 4s and Ga 4p. A shell may have gaps between its marks, so its centre is a mean and needn't be a level. Weight in a distant band can pull a mark far out, and the centre too.", "Densities of states are of both spins, and are converged to about 5%, except beside narrow peaks and in dips. Those at the Fermi level are averaged over about 0.1 eV, so beside a steep edge they take in its tail.", "The rest of the states lies in shells that aren't named, such as most elements' outer s, or in no orbital, as between the atoms. Most metals' empty p shells aren't projected on, so their neighbours' counts and shares take in part of that weight.", "The d shell of Sc is wide enough to take in part of the neighbours' states, so its weight in the filled states and at the Fermi level can be too high."], "values": {"filled_shells": {"Sc 3d": {"electrons_per_atom": 2.0, "centre_eV": -2.17, "lower_mark_eV": -5.2, "upper_mark_eV": -0.3}, "Cu 3d": {"electrons_per_atom": 9.7, "centre_eV": -3.51, "lower_mark_eV": -4.2, "upper_mark_eV": -2.7}, "Ga 4s": {"electrons_per_atom": 1.3, "centre_eV": -6.94, "lower_mark_eV": -8.6, "upper_mark_eV": -2.6}, "Ga 4p": {"electrons_per_atom": 3.0, "centre_eV": -2.87, "lower_mark_eV": -5.4, "upper_mark_eV": -0.8}}, "states_at_the_fermi_level_per_eV_per_atom": 0.33, "mean_states_per_eV_per_atom_in_ranges_from_the_fermi_level": {"−1.5 to 0 eV": 0.49, "−0.3 to 0 eV": 0.38, "0 to 0.3 eV": 0.38, "0 to 1.5 eV": 0.48}, "shares_at_the_fermi_level_percent": {"Sc 3d": 62, "Ga 4p": 10, "Cu 3d": 9, "Ga 4s": 1, "the rest": 18}, "states_at_the_fermi_level_per_eV_per_atom_of_its_element": {"Sc 3d": 0.62, "Cu 3d": 0.069, "Ga 4s": 0.011, "Ga 4p": 0.16}}, "structure": {"cell": {"a": 4.429, "c": 8.134}, "sites": [["Sc", "1a", 0, 0, 0], ["Sc", "2d", "1/3", "2/3", 0.4054], ["Cu", "2c", 0, 0, 0.3421], ["Cu", "2d", "1/3", "2/3", 0.081], ["Ga", "2d", "1/3", "2/3", 0.7744]], "relaxed_in": "r²SCAN", "starting_structure": "a calculated one from the Alexandria database"}, "ground_state": {"method": "r²SCAN", "program": "our DFT code", "energy_above_hull_meV_per_atom": 86, "magnetic_order": "none"}, "notes_on_the_results": {"notes": ["Within 1.5 eV of the Fermi level the density of states, per eV and atom and averaged over about 0.1 eV, is highest (0.84) at +0.90 eV. It stays above half of that from +0.63 to +1.43 eV. Within 1.5 eV of the Fermi level it is lowest (0.26) at +0.45 eV.", "The remaining notes are on the crystal's structure and ground state.", "Another structure of this formula, one from Alexandria in space group C2/m, lies 54 meV per atom below the crystal."]}, "run_times": {"this_property": ["Our DFT code, r²SCAN single point with density of states (9 atoms, 405 k-points, 2,312-point k-mesh for the density of states): 30 s on 16 vCPUs (Intel Xeon)."]}}